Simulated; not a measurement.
{"capacitor": "A film of wurtzite ZnO (0001), 8 cation planes thick, at the polar bulk's lattice, between Ru(0001) electrodes", "model": "It's a periodic stack at 0 K, which starts as one domain with abrupt, coherent interfaces, though the search may move their outermost anions. One slab of the electrode joins the film's top to the next image's bottom, which shorts the capacitor. The cell's area is 27.1 Å², each plane has 3 of the film's cations, and the electrodes are strained onto it. Unless a change is named, the film starts stoichiometric, in whole bilayers. Polarisation is counted from the flat, layered form's, so it points to the metal-polar face.", "method": "Plane-wave PAW DFT in VASP 6.6.1 at 520 eV, with 6 irreducible k-points, Gaussian smearing of 0.15 eV and no spin. For each face the learned potential PET-MAD proposed structures, from a basin-hopping search of the registry and the outermost atoms' places, at one orientation of the electrode. Where it found several low ones, they were ranked by three DFT steps each, in a film of 6 cation planes whose middle was held as in the bulk. The whole stack's atoms and its third cell vector were then relaxed in r²SCAN+rVV10, with PET-MAD proposing the steps. Every other method is a single point on that structure. A barrier is the distance from the Fermi level to the film's band edge, extrapolated to its outermost cations along the straight line of the electrostatic potential at its middle's atoms, whose slope is the field. In a polar (001) fluorite that line is fitted with a tail from each face, which falls to 31% a plane, so its field is the one that the middle would have without the faces' distortions. r²SCAN+rVV10's edges are those of a crystal that repeats the film's middle, on a Γ-centred mesh and without spin–orbit coupling. Each other method's edges are those, moved by its difference from r²SCAN+rVV10 in the bulk. r²SCAN+rVV10, PBEsol, LDA and RPBE, whose gaps are too small, are each self-consistent in the whole stack. The values with HSE06's edges keep r²SCAN+rVV10's potential and Fermi level in the stack. The polarisation is the Berry phase of the crystal that repeats the middle, and the displacement field adds the electrons' response to the film's field, by PBEsol's optical permittivity. A layer's offset is null where it lacks a fifth or more of the bulk's anions. A contact is a pair within 1.2 times the sum of its covalent radii, and isn't a bond where anions lie between two metals.", "known_errors": "These ideal interfaces miss our marks against measured ones, which are rough, oxidised and full of defects. Our 52 barriers with HSE06's edges are a mean of 0.6 eV (28%) off, counting three that we couldn't calculate as wholly wrong, and their changes between electrodes 0.47 eV (94%), with 71% of signs right. In GaN the Fermi level always came out too near the valence band, by up to 1.2 eV. In our own tests, HSE06 in the whole stack differed from its edges alone by a mean of 0.15 eV, and by up to 0.7 (25%). An electrode twice as thick moved two stacks' barriers by up to 0.07 eV (3%), and Quantum ESPRESSO matched VASP's PBEsol barriers to a mean of 0.01 eV (under 1%). The barriers' changes on switching also miss our mark. Eight are a mean of 0.7 eV (130%) from measured ones, which is worse than guessing no change. SrRuO₃'s screening length on BaTiO₃ is 2.1 and 3.4 times two measured ones. An electrode twice as thick moved two stacks' changes by 0.05 eV (14 and 10%). Faces of nearly the same energy can have very different barriers, and the search can miss a lower one. Between HfO₂, Hf₀.₅Zr₀.₅O₂ and ZrO₂ on one electrode, beyond the usual shift between those films, 30% of the barriers differed by over 0.25 eV (14% of their mean), and the worst by 2.5 eV, which can reverse the change on switching. So such a difference may come from the face that was found, and not from the film or electrode.", "numerical_checks": "The relaxation took 4 DFT points, and left a largest force of 0.023 eV/Å. A single point with spin ended with no moment over 0.05 µB. A finer k-mesh moves PBEsol's barriers by up to 0.056 eV (7.9% of its gap), and the voltage across the film from 0.896 to 0.829 V (by 7%).", "doubts": ["Some of these results are doubtful; see the notes after them."], "the_film's_bulk": {"lattice": "stress-free", "atoms_in_its_cell": 4, "that_cell's_r²SCAN+rVV10_edges_A": [3.227, 3.227, 5.199], "angles_deg": [90.0, 90.0, 120.0], "gaps_eV": {"r²SCAN+rVV10": 1.19, "PBEsol": 0.71, "LDA": 0.76, "RPBE": 0.91, "HSE06": 2.55}, "the_polar_phase's_r²SCAN+rVV10_polarisation_across_the_film_uC_per_cm2": 85.2, "its_PBEsol_optical_permittivity": 4.97}, "the_electrodes": {"crystal": "hcp Ru", "face": "Ru(0001)", "r²SCAN+rVV10_bulk_a_b_c_A": [2.699, 2.699, 4.255], "principal_strains_to_fit_the_film_percent": [3.6, 3.6], "atomic_planes": 6, "atoms_in_its_first_plane": {"Ru": 4}}, "on_switching": {"about": "The downward state is the upward one inverted. Each polarity has its own lowest interfaces, so these include any change in their bonding or registry, which a real electrode may not follow. The effective screening length is ε₀ times the barrier's change over the displacement field's, and is negative where that bonding outweighs the imperfect screening.", "either_electrode": {"electron_barrier_with_the_polarisation_pointing_away_less_towards_it_eV": {"r²SCAN+rVV10": -1.07, "PBEsol": -0.9, "LDA": -0.9, "RPBE": -0.96, "the_methods_agree_in_sign": "yes", "PBEsol_on_a_finer_k-mesh": -0.83}, "r²SCAN+rVV10_effective_screening_length_A": -0.052}}, "polarised_upwards": {"outcome": "It stays polar, with 103% of the bulk's polarisation across its middle.", "between_the_outermost_cation_planes_A": 18.32, "barriers_at_the_bottom_and_top_eV": {"HSE06's edges on r²SCAN+rVV10's line-up": {"for_electrons": [-0.3, 0.77], "for_holes": [2.85, 1.78]}, "r²SCAN+rVV10": {"for_electrons": [-0.75, 0.32], "for_holes": [1.93, 0.87]}, "PBEsol": {"for_electrons": [-0.85, 0.05], "for_holes": [1.55, 0.66]}, "LDA": {"for_electrons": [-0.83, 0.07], "for_holes": [1.58, 0.68]}, "RPBE": {"for_electrons": [-0.78, 0.18], "for_holes": [1.69, 0.73]}, "PBEsol_on_a_finer_k-mesh": {"for_electrons": [-0.79, 0.04], "for_holes": [1.49, 0.67]}}, "upward_field_in_the_film_MV_per_cm": {"r²SCAN+rVV10": 5.8, "PBEsol": 4.9, "LDA": 4.9, "RPBE": 5.3}, "r²SCAN+rVV10_in_the_middle": {"upward_polarisation_of_its_structure_at_no_field_uC_per_cm2": 87.8, "upward_displacement_field_uC_per_cm2": 90.4, "strain_across_the_film_percent": 0.2}, "r²SCAN+rVV10_cation_planes_from_the_bottom": {"height_A": [0.0, 2.61, 5.22, 7.82, 10.43, 13.03, 15.64, 18.32], "cations'_offset_above_their_layer's_anions_A": [0.65, 0.65, 0.65, 0.65, 0.64, 0.65, 0.65, 0.72], "that_offset_in_the_bulk_A": [0.63, 0.63, 0.63, 0.63, 0.63, 0.63, 0.63, 0.63], "states_at_the_Fermi_level_per_eV_and_cation": [0.021, 0.0049, 0.0025, 0.0013, 0.00095, 0.0022, 0.017, 0.094], "cations'_mean_Bader_charge_e": [1.25, 1.26, 1.27, 1.27, 1.27, 1.26, 1.26, 1.01]}, "r²SCAN+rVV10_interfaces": {"bottom": {"outermost_cations_to_the_electrode's_first_plane_A": 2.73, "that_plane's_buckling_A": 0.1, "outermost_non-metals'_heights_beyond_those_cations_A": {"O": [0.63, 0.65, 0.66]}, "contacts_from_the_film_to_the_electrode": [{"pair": "O–Ru", "per_nm2": 11.1, "shortest_and_mean_A": [2.17, 2.18]}, {"pair": "Zn–Ru", "per_nm2": 22.2, "shortest_and_mean_A": [2.73, 3.1]}], "Bader_charge_of_the_electrode's_nearer_half_e_per_nm2": 2.92, "outermost_non-metals'_mean_Bader_charges_e": {"O": -1.2}, "search": "PET-MAD relaxed 192 structures, and DFT tried 2. In J/m² over the chosen one they had 0.01, 0.00 in r²SCAN+rVV10, roughly, and -0.03, 0.00 on PET-MAD."}, "top": {"outermost_cations_to_the_electrode's_first_plane_A": 2.39, "that_plane's_buckling_A": 0.06, "outermost_non-metals'_heights_beyond_those_cations_A": {"O": [-0.72, -0.72, -0.72]}, "contacts_from_the_film_to_the_electrode": [{"pair": "Zn–Ru", "per_nm2": 25.9, "shortest_and_mean_A": [2.6, 2.78]}], "Bader_charge_of_the_electrode's_nearer_half_e_per_nm2": -0.92, "outermost_non-metals'_mean_Bader_charges_e": {"O": -1.24}, "search": "PET-MAD relaxed 192 structures, and DFT tried 2. In J/m² over the chosen one they had 0.00, 0.51 in r²SCAN+rVV10, roughly, and 0.00, 0.24 on PET-MAD."}}, "r²SCAN+rVV10_structure": {"formula": "O24Zn24Ru24", "cell_A": [[0.0, 5.59, 0.0], [-4.841, 2.795, 0.0], [-2.37, -0.389, 33.714]], "atoms_x_y_z_A": "Ru -4.06 6.94 -6.80; Ru -4.04 4.16 -6.80; Ru -1.67 5.57 -6.80; Ru -1.66 2.76 -6.79; Ru -0.87 4.20 -4.72; Ru -0.78 1.37 -4.72; Ru -3.29 2.72 -4.71; Ru -3.27 5.56 -4.69; Ru -1.64 2.74 -2.80; Ru -1.64 5.71 -2.72; Ru -4.21 6.89 -2.70; Ru -3.91 4.10 -2.70; O -1.63 6.49 -0.66; O -3.27 3.79 -0.65; O -4.79 6.56 -0.63; Zn -1.62 2.82 -0.07; Zn -0.01 0.03 0.02; Zn -3.23 5.61 0.05; O -1.62 2.82 1.89; O 0.00 0.02 1.98; O -3.23 5.61 2.01; Zn -1.61 0.97 2.61; Zn -3.22 3.73 2.61; Zn -0.02 3.75 2.61; O -1.61 0.96 4.57; O -3.22 3.74 4.57; O 0.00 3.74 4.57; Zn -3.22 5.61 5.20; Zn -4.84 2.81 5.21; Zn -1.61 2.81 5.24; O 0.00 0.02 7.17; O -3.23 5.62 7.17; O -1.61 2.82 7.19; Zn -3.23 3.76 7.82; Zn -4.84 6.55 7.82; Zn -1.62 0.95 7.83; O -3.23 3.76 9.78; O 0.00 3.76 9.78; O -1.62 0.96 9.79; Zn -1.62 2.83 10.42; Zn 0.00 0.03 10.43; Zn -3.23 5.62 10.43; O -1.62 2.84 12.38; O -4.83 2.84 12.39; O -3.22 5.62 12.39; Zn -1.61 0.98 13.01; Zn -4.84 6.56 13.02; Zn -3.22 3.77 13.06; O -1.61 0.97 14.97; O -4.84 6.56 14.98; O -3.22 3.77 15.03; Zn -0.02 0.03 15.64; Zn -1.59 2.82 15.64; Zn -3.22 5.66 15.64; O -0.03 0.03 17.60; O -1.58 2.82 17.60; O -3.22 5.67 17.60; Zn -3.22 3.77 18.15; Zn -4.84 6.56 18.39; Zn -1.61 0.98 18.42; Ru -0.76 2.41 20.69; Ru -0.77 5.13 20.69; Ru -3.28 6.58 20.70; Ru -3.23 3.77 20.75; Ru -1.59 3.78 22.72; Ru -1.59 0.98 22.72; Ru -4.03 5.17 22.73; Ru -4.02 2.37 22.73; Ru -0.80 2.38 24.80; Ru -0.80 5.17 24.80; Ru -3.20 3.78 24.81; Ru -3.20 6.57 24.81"}}, "notes_on_the_results": {"doubts": ["In this stack, in r²SCAN+rVV10 a band edge at a face is past the Fermi level, so carriers have spilled into the film. "]}, "run_times": ["r²SCAN+rVV10 relaxation of the film's bulk crystal in VASP (4 atoms): 208 s on 32 vCPUs (AMD EPYC).", "r²SCAN+rVV10, PBEsol, LDA, RPBE, TASK band edges of the film's bulk crystal in VASP (4 atoms): 60 s on 32 vCPUs (AMD EPYC).", "HSE06 band edges of the film's bulk crystal in VASP (4 atoms): 144 s on 32 vCPUs (AMD EPYC).", "r²SCAN+rVV10 Berry phases and PBEsol optical permittivity of the film's bulk crystal in VASP (4 atoms): 251 s on 32 vCPUs (AMD EPYC).", "r²SCAN+rVV10 relaxation of an electrode's bulk crystal in VASP (2 atoms): 217 s on 16 vCPUs (AMD EPYC).", "search for an interface's structure with the learned potential PET-MAD, 2 runs (48 atoms): 187 to 197 s each on 32 vCPUs (Intel Xeon).", "first relaxation of a capacitor with the learned potential PET-MAD, 4 runs (60 to 72 atoms): 14 to 23 s each on 8 vCPUs (AMD EPYC).", "r²SCAN+rVV10 relaxation of a capacitor in VASP, with steps from PET-MAD, 4 runs (60 to 72 atoms): 1,340 to 1,883 s each on 32 vCPUs (AMD EPYC).", "r²SCAN+rVV10 single point of a capacitor in VASP, with Bader charges by critic2 (72 atoms): 1,030 s on 32 vCPUs (AMD EPYC).", "PBEsol, LDA, RPBE single points of a capacitor in VASP (72 atoms): 830 s on 32 vCPUs (AMD EPYC).", "PBEsol single point of a capacitor in VASP (72 atoms): 807 s on 32 vCPUs (AMD EPYC).", "r²SCAN+rVV10 single point of a capacitor with spin in VASP (72 atoms): 1,380 s on 32 vCPUs (AMD EPYC).", "r²SCAN+rVV10 band edges and Berry phase of a crystal that repeats the film's middle in VASP (4 atoms): 48 s on 32 vCPUs (AMD EPYC)."]}